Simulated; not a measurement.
{"formula": "Ca2RuAl3", "space_group": "P6_3/mmc", "property": "plasma frequency and Fermi velocity", "method": {"name": "r²SCAN", "program": "The DFT code and BoltzTraP2 26.3.1", "known_error": "In our tests on 28 metals, its plasma frequencies missed the measured ones by 13% in the median and were mostly too high, most of all in the magnets Fe and FeSn, at 1.7 and 2.6 times the measured."}, "notes": ["BoltzTraP2 interpolated the bands from 95 irreducible k-points. The sums over the Fermi surface are at 300 K, without spin–orbit coupling. The plasma frequency is Drude's, unscreened. All electrons are taken to have one mean free path λ, which isn't calculated. Correlations that make electrons heavier are left out."], "values": {"plasma_frequency_eV": 3.03, "rms_fermi_velocity_1e5_m_per_s": 3.34, "resistivity_times_mean_free_path_1e-16_ohm_m2": 19.4, "lowest_plasma_frequency_eV": 2.76, "highest_plasma_frequency_eV": 3.51, "resistivity_times_mean_free_path_along_best_axis_1e-16_ohm_m2": 13.9, "resistivity_times_mean_free_path_along_worst_axis_1e-16_ohm_m2": 24.2}, "structure": {"cell": {"a": 5.6, "c": 8.75}, "sites": [["Ca", "4f", "1/3", "2/3", 0.0522], ["Ru", "2a", 0, 0, 0], ["Al", "6h", 0.8422, 0.6844, 0.25]], "relaxed_in": "r²SCAN", "starting_structure": "a calculated one from the Alexandria database"}, "ground_state": {"method": "r²SCAN", "program": "dft", "energy_above_hull_meV_per_atom": 48, "magnetic_order": "none"}, "notes_on_the_results": {"notes": ["The plasma frequency is 2.76 eV in the ab plane and 3.51 along c, with a root mean square of 3.03. On their own k-mesh, these sums have 0.63 states per eV and atom at the Fermi level.", "The resistivity times λ is 24.2 × 10⁻¹⁶ Ω m² in the ab plane and 13.9 along c, with a harmonic mean of 19.4."]}, "run_times": {"this_property": ["r²SCAN single point with band energies (12 atoms, 245 k-points, bands at 48 k-points): 16 s on 4 vCPUs (AMD EPYC).", "r²SCAN single point with band energies, 2 runs (12 atoms, 245 k-points): 8 s (bands at 95 k-points) and 13 s (bands at 320 k-points) on 16 vCPUs (AMD EPYC).", "BoltzTraP2, band interpolation and Boltzmann transport, 2 runs (12 atoms, 6 bands): 3 s (48 irreducible k-points) and 3 s (95 irreducible k-points) on 4 vCPUs (AMD EPYC).", "Together these used 7.1 vCPU-minutes."]}}